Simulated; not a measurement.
{"material": "amorphous La₂O₃", "defect": "C in place of La", "method": "These results are calculated by density functional theory, in the hybrid HSE06 unless a key names another functional. The film is modelled by 6 periodic cells, with no surface, which were chosen from 9 for a low energy and a wide gap. First the learned potential PET-MAD-S 1.6 quenched them from the melt at about 400 K/ps, with springs to keep hot anions from pairing. r²SCAN then aged each by keeping whichever of over 100 local disturbances lowered it, and r²SCAN+rVV10 relaxed it to zero stress. Plain r²SCAN then relaxed its atoms once more. Each site is a random La atom of a cell. The film only relaxes about the defect, and isn't melted or annealed with it, so an impurity that was there during growth may be bonded otherwise. Our plane-wave PAW DFT code relaxed each charge at fixed volume and spin, first in r²SCAN (500 eV) from distorted starts and from the neighbouring charges' structures, and then in HSE06 (450 eV) from the best of those, at Γ. Spin–orbit coupling and zero-point motion are left out. Charged cells have Kumagai and Oba's correction, and vertical levels that of Gake et al., both in our own code, with the film's dielectric constants from perturbation theory in r²SCAN, at Γ in one to three of its cells. A carrier that is trapped away from the defect gets a point charge of its own, even in a neutral cell. Where such a neutral has one pair and no spin, the defect's point charge is shifted by the dipole of the ions' moves. With a distant carrier the correction is rough, and can be off by more than the error stated below.", "known_error": "In our tests, mostly on vacancies, H and main-group guests in oxides and nitrides, a site's thermodynamic level in HSE06 moved by 0.05 eV in VASP at the same structures (root mean square), by 0.2 in a cell four times as large, and by 0.2 with 60% more starts, which moved a mean of six sites by 0.1. Most hardly moved, and a few by 1 eV or more. Those starts moved HSE06's vertical levels by 0.4 eV, and formation energies in both HSE06 and r²SCAN by 0.2, apart from two sites in Si₃N₄. Where we compared them, HSE06's gaps of such cells lay from about 1.5 eV under measured ones (SiO₂ and AlN) to about 1 over (Nb₂O₅), so whether a level near an edge is in a real film's gap isn't settled.", "check_against_measurements": "In HSE06, eleven vertical levels in amorphous oxides were 0.9 eV from measured absorption, photoemission and detrapping energies (root mean square), which misses our bar of 0.6, though an absorption also has the attraction that these leave out. The error in a change was 1.2 eV, against 2.1 for predicting none. HSE06's thermodynamic levels in two silicate glasses failed against redox potentials in melts: under 80% of pairs were in order, and changes were worse than predicting none. A melt compensates each charge and these cells don't, and the errors follow the defect's charge, by about 1 eV for each unit.", "definitions": "A level is the Fermi level at which two relaxed charges are equal in energy, whatever barrier lies between them. A vertical level keeps the atoms of its first charge, and has no attraction between electron and hole. Each method's edges are its own highest filled and lowest empty levels of the same cell with nothing added. They can be tail states, and they and the film's own traps can lie on the miscoordinated atoms that a fast quench leaves. U is the level at which a charge gains an electron less that at which it loses one. It is given only at sites where every carrier is on or beside the defect, and the spin on the C changes in both steps with no bond between anions made or broken, so its mean needn't be the difference of the mean levels. A carrier counts as spread if under about half of it lies in a sphere of 15 atoms' volume. So small a cell can't hold a shallow, hydrogen-like state. A state with no unpaired electron is spin-restricted. Each method has its own state of each charge, which is the lowest that it found before any correction, except that one with a spread carrier has to be 0.7 eV lower to count, and one with a carrier trapped elsewhere 0.5 eV. Charges that weren't tried can be lower, as the film itself can trap further carriers. A bond is any contact within 0.45 Å of the covalent radii's sum that no third atom bridges at over 80°. But two cations, or two anions, that have two N or O neighbours in common count as bonded only if they share a filled orbital near the gap. Formation energies have the Fermi level at the method's own valence edge, and exchange atoms with graphite and double hcp La. They leave out what the glass itself gained, where undoing the defect shows a gain. If the C held all the change, its formal valence would be the charge plus 3. An atom's spin or share is that in its Voronoi cell. Where a state lists contacts between the film's cations, two that have an N or O neighbour in common appear only if they share a filled orbital near the gap. A real bond can be missing from that list.", "charges_tried": ["+1", "0", "−1"], "site": "4 of 6", "place_angstrom": [8.1, 8.89, 1.88], "bonds_of_the_La_that_was_there_in_r2scan": "O at 2.33, O at 2.36, O at 2.47, O at 2.48, O at 2.49, O at 2.50, O at 3.02 Å", "the_host_cells_atoms_by_number_of_bonds_in_r2scan": {"La": {"5": 1, "6": 29, "7": 12}, "O": {"3": 2, "4": 48, "5": 13}}, "structure_before_relaxing_made_from_the_r2scan_host": {"lattice_angstrom": [[11.757, 0.444, 0.135], [0.454, 12.668, -0.64], [0.139, -0.635, 12.331]], "positions_angstrom": {"La1": [8.71, 5.43, 1.19], "La2": [9.55, 11.95, 7.87], "La3": [7.86, 2.36, 2.75], "La4": [1.95, 3.36, 6.98], "La5": [11.93, 8.4, 2.04], "La6": [4.25, 1.99, 0.21], "La7": [7.84, 1.66, 11.31], "La8": [10.74, 0.7, 5.07], "La9": [5.92, 7.7, 11.26], "La10": [7.96, 8.59, 8.49], "La11": [1.58, 0.22, 9.69], "La12": [5.89, 8.88, 5.01], "La13": [4.77, 3.44, 4.09], "La14": [8.48, 4.96, 9.33], "La15": [11.64, 6.86, 7.69], "La16": [9.58, 9.23, 5.08], "La17": [0.75, 4.05, 10.49], "La18": [1.77, 1.39, 3.23], "La19": [6.97, 2.6, 7.31], "La20": [8.02, 5.66, 5.15], "La21": [7.64, 12.29, 4.85], "La22": [10.27, 7.35, 11.23], "La23": [2.16, 4.77, 1.53], "La24": [5.25, -0.96, 9.1], "La25": [11.74, 10.65, 10.45], "La26": [5.3, 6.48, 2.18], "La27": [1.14, 10.42, 6.13], "La28": [3.4, 10.69, 11.77], "La29": [4.45, 4.34, 10.56], "La30": [5.99, 12.09, 1.92], "La31": [3.02, 10.23, 2.89], "La32": [3.41, 8.79, 8.27], "La33": [8.03, 10.83, 11.3], "La34": [2.44, 7.03, 4.78], "La35": [10.4, 11.67, 1.53], "La36": [10.56, 2.59, 7.92], "La37": [-0.41, 4.47, 4.18], "La38": [3.42, 0.09, 6.18], "La39": [2.16, 7.85, -0.99], "La40": [11.33, 1.46, 12.9], "La41": [5.42, 6.02, 7.64], "O42": [1.22, 5.28, 5.9], "O43": [2.26, 9.37, 10.19], "O44": [12.27, 3.6, 2.28], "O45": [11.42, 0.79, 2.72], "O46": [8.13, 8.54, 11.21], "O47": [9.83, 7.42, 1.35], "O48": [8.14, 11.16, 1.25], "O49": [3.04, 2.19, 5.17], "O50": [7.15, 7.37, 3.6], "O51": [9.23, 4.46, 3.45], "O52": [9.61, 6.99, 8.87], "O53": [2.68, 3.68, -0.59], "O54": [0.21, 11.49, 8.22], "O55": [11.57, 2.82, 5.55], "O56": [4.14, 5.89, 12.44], "O57": [7.67, 10.12, 3.98], "O58": [8.8, 4.18, 7.06], "O59": [11.78, 2.26, 10.63], "O60": [3.45, 11.12, 7.32], "O61": [9.78, 4.99, 11.3], "O62": [6.14, 4.03, 8.84], "O63": [3.19, -0.22, 2.12], "O64": [0.87, 6.11, 3.08], "O65": [4.05, 6.95, 9.64], "O66": [11.14, 9.86, 0.01], "O67": [1.39, 9.01, 4.0], "O68": [4.2, 7.62, 6.37], "O69": [7.09, 7.39, 6.56], "O70": [13.69, 14.31, 7.12], "O71": [5.5, 10.52, 0.1], "O72": [5.76, 9.51, 9.17], "O73": [6.49, 4.34, 2.66], "O74": [6.12, 1.35, 4.09], "O75": [7.22, -0.28, 10.12], "O76": [0.99, 5.61, 12.44], "O77": [6.4, 1.03, 0.96], "O78": [5.87, 2.76, 11.55], "O79": [8.88, 1.02, 6.71], "O80": [3.78, -0.25, 10.81], "O81": [12.29, 7.08, 9.96], "O82": [5.61, 0.5, 7.2], "O83": [6.84, 6.63, 9.42], "O84": [1.34, 8.31, 6.98], "O85": [6.98, 7.05, 0.62], "O86": [3.42, 2.74, 2.22], "O87": [8.81, 0.43, 3.86], "O88": [9.71, -0.54, 12.38], "O89": [10.12, 6.95, 5.48], "O90": [10.69, 11.2, 5.74], "O91": [6.01, 4.39, 5.95], "O92": [0.95, -0.69, 11.87], "O93": [3.63, 5.39, 3.43], "O94": [8.66, 2.35, 9.26], "O95": [4.29, 8.31, 3.43], "O96": [7.96, 10.53, 6.83], "O97": [9.0, 3.03, 0.78], "O98": [5.02, 11.23, 4.12], "O99": [2.27, 9.46, 0.83], "O100": [10.22, 9.7, 2.94], "O101": [9.67, 10.15, 9.38], "O102": [11.62, 4.51, 8.41], "O103": [2.73, 4.11, 9.02], "O104": [1.92, 11.98, 4.32], "C105": [8.1, 8.89, 1.88]}}, "gap_in_hse06_ev": 4.81, "gap_in_r2scan_ev": 3.78, "levels": [{"charges": "+1/0", "above_valence_edge_in_hse06_ev": 5.01, "below_conduction_edge_in_hse06_ev": -0.2, "above_valence_edge_in_r2scan_ev": 4.16, "notes_on_hse06": ["Here it lies above the conduction edge, so charge 0 is at best metastable."]}, {"charges": "0/−1", "above_valence_edge_in_hse06_ev": 1.94, "below_conduction_edge_in_hse06_ev": 2.88, "above_valence_edge_in_r2scan_ev": 0.99}, {"charges": "+1/−1", "above_valence_edge_in_hse06_ev": 3.47, "below_conduction_edge_in_hse06_ev": 1.34, "above_valence_edge_in_r2scan_ev": 2.58}], "vertical_levels": [{"from_charge": "0", "to_charge": "+1", "above_valence_edge_in_hse06_ev": -0.06, "below_conduction_edge_in_hse06_ev": 4.88, "notes_on_hse06": ["Here it lies within the valence band."]}, {"from_charge": "0", "to_charge": "−1", "above_valence_edge_in_hse06_ev": 3.71, "below_conduction_edge_in_hse06_ev": 1.11}, {"from_charge": "−1", "to_charge": "0", "above_valence_edge_in_hse06_ev": 0.27, "below_conduction_edge_in_hse06_ev": 4.54}], "u_by_charge_in_hse06_ev": {"0": -3.07}, "states_in_hse06": [{"charge": "+1", "unpaired_electrons": 0, "lowest_of_the_charges_tried_at_fermi_levels": "below 3.47 eV", "formation_energy_in_r2scan_ev": 3.37, "correction_included_in_hse06_ev": -0.19, "bonds_of_the_added_C": "O at 1.27, O at 1.29, O at 1.29 Å", "other_minima": [{"uncorrected_energy_over_this_in_hse06_ev": 1.09, "unpaired_electrons": 0}], "unpaired_electrons_tried_in_either_method": [0], "starts": {"HSE06": 4, "r²SCAN": 15}, "largest_force_ev_per_angstrom": 0.012, "relaxed_positions_of_atoms_that_moved_over_0.15_angstrom": {"La1": [8.47, 5.33, 1.44], "La2": [9.62, 12.25, 7.85], "La3": [7.65, 1.75, 2.31], "La4": [2.56, 3.64, 7.43], "La5": [12.04, 8.15, 1.58], "La6": [4.38, 1.85, 0.11], "La7": [8.28, 2.06, 11.07], "La8": [10.58, 0.5, 4.82], "La9": [5.72, 7.97, 11.05], "La10": [7.99, 8.82, 8.38], "La11": [1.4, 0.13, 9.76], "La13": [4.83, 3.32, 3.92], "La14": [8.72, 5.31, 9.13], "La16": [9.35, 7.9, 3.97], "La17": [0.09, 3.91, 10.52], "La19": [6.45, 2.77, 7.55], "La20": [7.65, 5.32, 5.03], "La21": [7.44, 12.44, 4.96], "La22": [9.29, 7.42, 11.73], "La23": [2.33, 4.62, 1.32], "La25": [11.73, 9.92, 9.84], "La26": [5.29, 7.05, 1.92], "La27": [0.84, 10.23, 6.13], "La28": [2.97, 10.56, 11.96], "La29": [5.32, 4.34, 10.9], "La30": [5.7, 11.64, 2.01], "La31": [2.78, 10.25, 3.08], "La32": [3.42, 9.04, 8.24], "La33": [8.14, 11.2, 11.25], "La34": [2.66, 6.85, 4.56], "La35": [11.06, 11.51, 0.92], "La36": [10.2, 2.78, 7.34], "La37": [-0.18, 4.48, 4.17], "La38": [3.21, 0.18, 6.33], "La39": [2.28, 7.26, -1.61], "La40": [11.31, 1.46, 13.16], "La41": [5.42, 6.2, 7.6], "O42": [1.51, 5.2, 5.93], "O43": [2.36, 8.96, 10.35], "O45": [11.62, 0.64, 2.7], "O46": [7.79, 8.94, 10.95], "O47": [9.82, 7.51, 1.67], "O48": [8.41, 10.73, 1.34], "O51": [9.48, 5.48, 3.54], "O52": [9.94, 7.47, 9.17], "O53": [3.42, 3.83, -0.63], "O54": [0.27, 11.27, 8.22], "O55": [11.27, 2.7, 5.25], "O56": [4.17, 6.14, 12.21], "O57": [7.82, 10.26, 3.43], "O58": [8.36, 4.23, 7.01], "O59": [12.38, 2.26, 11.35], "O60": [3.4, 11.29, 7.47], "O62": [7.24, 3.52, 9.61], "O63": [3.02, -0.37, 2.34], "O64": [1.08, 6.08, 2.9], "O65": [4.19, 7.05, 9.34], "O66": [10.96, 9.51, -0.37], "O67": [1.45, 8.82, 4.32], "O68": [4.21, 7.8, 6.34], "O69": [7.19, 7.45, 6.45], "O70": [14.08, 14.67, 7.5], "O71": [4.83, 10.01, 0.51], "O72": [5.67, 9.59, 9.07], "O73": [7.01, 4.02, 3.08], "O74": [5.91, 1.13, 3.9], "O75": [7.12, 0.12, 10.22], "O76": [1.0, 5.44, 12.21], "O77": [6.12, 0.41, 1.03], "O78": [6.35, 2.7, 12.21], "O79": [8.34, 1.25, 6.79], "O80": [3.44, -0.41, 11.03], "O81": [13.32, 5.64, 9.26], "O82": [5.35, 0.7, 7.24], "O83": [6.94, 6.74, 9.31], "O84": [1.03, 8.45, 7.76], "O85": [6.98, 6.91, 0.21], "O86": [3.43, 2.61, 2.1], "O87": [8.64, 0.34, 3.79], "O88": [9.29, -0.14, 12.87], "O89": [10.55, 6.93, 5.6], "O90": [10.61, 11.54, 5.8], "O91": [5.65, 4.38, 5.88], "O92": [0.35, -1.32, 11.95], "O93": [3.93, 5.45, 2.97], "O94": [9.86, 1.67, 9.35], "O96": [7.39, 10.81, 6.9], "O97": [9.18, 3.23, 0.92], "O98": [5.05, 11.17, 4.33], "O99": [1.41, 9.83, 1.25], "O100": [9.96, 10.14, 2.83], "O101": [9.5, 10.5, 9.34], "O102": [10.92, 4.62, 8.45], "O103": [4.62, 4.03, 8.54], "O104": [1.77, 11.88, 4.54], "C105": [8.73, 10.4, 2.52]}}, {"charge": "0", "unpaired_electrons": 1, "carriers": "on or beside the defect", "formation_energy_in_r2scan_ev": 7.54, "bonds_of_the_added_C": "O at 1.22, O at 1.25, La at 2.73 Å", "atoms_with_most_spin": [{"atom": "C105", "spin": 0.55}, {"atom": "O48", "spin": 0.14, "from_the_added_atom_angstrom": 1.2, "bonds": "C at 1.22, La at 2.71, La at 2.84, La at 2.94 Å"}, {"atom": "O57", "spin": 0.14, "from_the_added_atom_angstrom": 1.2, "bonds": "C at 1.25, La at 2.67, La at 2.76, La at 2.80 Å"}], "other_minima": [{"uncorrected_energy_over_this_in_hse06_ev": -0.5, "unpaired_electrons": 1, "carriers": "some trapped elsewhere in the film"}, {"uncorrected_energy_over_this_in_hse06_ev": 0.31, "unpaired_electrons": 1, "carriers": "some trapped elsewhere in the film"}, {"uncorrected_energy_over_this_in_hse06_ev": 0.35, "unpaired_electrons": 1}, {"uncorrected_energy_over_this_in_hse06_ev": 0.79, "unpaired_electrons": 1}], "unpaired_electrons_tried_in_either_method": [1], "starts": {"HSE06": 7, "r²SCAN": 22}, "largest_force_ev_per_angstrom": 0.028, "relaxed_positions_of_atoms_that_moved_over_0.15_angstrom": {"La1": [8.52, 5.31, 1.5], "La2": [9.68, 12.35, 7.96], "La3": [7.76, 1.67, 2.36], "La4": [2.51, 3.63, 7.4], "La5": [12.02, 8.14, 1.6], "La6": [4.43, 1.84, 0.09], "La7": [8.28, 2.13, 11.12], "La8": [10.74, 0.46, 4.89], "La9": [5.62, 8.08, 10.96], "La10": [8.02, 8.77, 8.33], "La11": [1.42, 0.08, 9.74], "La13": [4.89, 3.28, 3.87], "La14": [8.63, 5.26, 9.17], "La16": [9.41, 8.1, 3.94], "La17": [0.04, 3.82, 10.51], "La19": [6.34, 2.78, 7.52], "La20": [7.56, 5.42, 5.03], "La21": [7.61, 12.4, 5.05], "La22": [9.23, 7.38, 11.74], "La23": [2.36, 4.6, 1.27], "La25": [11.73, 10.03, 9.98], "La26": [5.29, 7.13, 1.88], "La27": [0.08, 9.6, 6.05], "La28": [2.91, 10.54, 12.02], "La29": [5.33, 4.37, 10.92], "La30": [5.62, 11.72, 2.05], "La31": [2.72, 10.23, 3.22], "La32": [3.28, 9.08, 8.16], "La33": [8.15, 11.18, 11.24], "La34": [2.74, 6.77, 4.57], "La35": [10.92, 11.34, 1.3], "La36": [10.09, 2.82, 7.3], "La37": [-0.09, 4.34, 4.07], "La38": [3.17, 0.14, 6.36], "La39": [2.21, 7.25, -1.66], "La40": [11.33, 1.27, 13.1], "La41": [5.34, 6.2, 7.64], "O43": [2.36, 8.99, 10.38], "O44": [12.41, 3.55, 2.34], "O45": [11.66, 0.58, 2.67], "O46": [7.75, 8.92, 10.91], "O47": [9.83, 7.32, 1.61], "O48": [8.2, 10.52, 1.29], "O51": [9.61, 5.69, 3.92], "O52": [9.85, 7.36, 9.26], "O53": [3.46, 3.82, -0.63], "O54": [0.24, 11.2, 8.12], "O55": [11.25, 2.7, 5.26], "O56": [4.17, 6.18, 12.13], "O57": [7.58, 10.28, 3.43], "O58": [8.27, 4.29, 7.0], "O59": [12.43, 2.22, 11.35], "O60": [3.54, 11.38, 7.58], "O61": [9.57, 4.8, 11.31], "O62": [7.17, 3.45, 9.6], "O63": [3.01, -0.36, 2.34], "O64": [1.13, 6.07, 2.92], "O65": [4.07, 7.11, 9.27], "O66": [10.84, 9.56, -0.29], "O67": [1.63, 8.77, 4.61], "O68": [4.17, 7.78, 6.36], "O70": [14.08, 14.7, 7.5], "O71": [4.87, 10.04, 0.52], "O72": [5.63, 9.55, 9.02], "O73": [7.13, 3.99, 3.15], "O74": [6.02, 1.08, 3.95], "O75": [7.19, 0.13, 10.25], "O76": [0.99, 5.35, 12.14], "O77": [6.17, 0.42, 1.06], "O78": [6.38, 2.74, 12.24], "O79": [8.26, 1.35, 6.9], "O80": [3.48, -0.4, 11.07], "O81": [13.25, 5.61, 9.23], "O82": [5.36, 0.66, 7.24], "O84": [0.95, 8.34, 7.96], "O85": [7.04, 6.81, 0.3], "O86": [3.48, 2.58, 2.09], "O87": [8.82, 0.19, 3.73], "O88": [9.32, -0.31, 12.97], "O89": [10.47, 8.19, 6.07], "O90": [10.22, 11.66, 5.78], "O91": [5.52, 4.42, 5.85], "O92": [0.4, -1.25, 11.82], "O93": [4.01, 5.43, 2.9], "O94": [9.94, 1.77, 9.4], "O96": [7.25, 10.67, 6.77], "O97": [9.22, 3.16, 0.99], "O98": [4.87, 11.14, 4.31], "O99": [1.47, 9.8, 1.26], "O100": [10.72, 9.73, 3.01], "O101": [9.48, 10.49, 9.29], "O102": [10.83, 4.62, 8.43], "O103": [4.54, 4.04, 8.56], "O104": [1.76, 12.03, 4.43], "C105": [8.21, 9.99, 2.39]}}, {"charge": "−1", "unpaired_electrons": 0, "carriers": "on or beside the defect", "lowest_of_the_charges_tried_at_fermi_levels": "above 3.47 eV", "formation_energy_in_r2scan_ev": 8.53, "correction_included_in_hse06_ev": 0.26, "bonds_of_the_added_C": "O at 1.27, O at 1.31, La at 2.65, La at 2.79 Å", "other_minima": [{"uncorrected_energy_over_this_in_hse06_ev": 0.58, "unpaired_electrons": 0}, {"uncorrected_energy_over_this_in_hse06_ev": 1.11, "unpaired_electrons": 0}, {"uncorrected_energy_over_this_in_hse06_ev": 1.36, "unpaired_electrons": 0}, {"uncorrected_energy_over_this_in_hse06_ev": 2.5, "unpaired_electrons": 0, "carriers": "some trapped elsewhere in the film"}], "unpaired_electrons_tried_in_either_method": [0, 2], "starts": {"HSE06": 5, "r²SCAN": 32}, "largest_force_ev_per_angstrom": 0.016, "relaxed_positions_of_atoms_that_moved_over_0.15_angstrom": {"La1": [8.62, 5.37, 1.5], "La2": [9.63, 12.36, 8.01], "La3": [7.82, 1.71, 2.43], "La4": [2.47, 3.7, 7.41], "La5": [12.12, 8.13, 1.44], "La6": [4.55, 1.95, 0.03], "La7": [8.3, 2.2, 11.16], "La8": [10.78, 0.55, 4.97], "La9": [5.5, 8.27, 10.75], "La10": [8.07, 8.9, 8.28], "La11": [1.39, 0.2, 9.75], "La13": [4.91, 3.28, 3.87], "La14": [8.63, 5.32, 9.18], "La16": [9.55, 8.28, 3.87], "La17": [0.13, 3.78, 10.41], "La18": [1.85, 1.35, 3.38], "La19": [6.42, 2.81, 7.47], "La20": [7.64, 5.46, 5.03], "La21": [7.76, 12.37, 5.09], "La22": [9.17, 7.47, 11.72], "La23": [2.28, 4.49, 1.23], "La24": [5.26, -0.8, 9.14], "La25": [11.77, 10.16, 10.04], "La26": [5.3, 6.97, 1.8], "La27": [0.09, 9.68, 6.07], "La28": [2.94, 10.65, 12.01], "La29": [5.38, 4.48, 10.83], "La30": [5.66, 11.76, 2.05], "La31": [2.53, 10.21, 3.23], "La32": [3.23, 9.13, 7.88], "La33": [8.13, 11.19, 11.35], "La34": [2.75, 6.79, 4.53], "La35": [10.77, 11.26, 1.53], "La36": [10.26, 2.85, 7.44], "La37": [-0.07, 4.41, 4.09], "La39": [2.23, 7.38, -1.79], "La40": [11.33, 1.23, 13.14], "La41": [5.4, 6.22, 7.57], "O43": [2.55, 9.14, 10.3], "O44": [12.4, 3.53, 2.42], "O45": [11.66, 0.5, 2.71], "O46": [7.69, 8.97, 10.77], "O47": [9.9, 7.46, 1.59], "O48": [7.98, 10.61, 1.32], "O50": [6.97, 7.3, 3.54], "O51": [9.66, 5.8, 3.87], "O52": [9.79, 7.43, 9.25], "O53": [3.53, 3.93, -0.61], "O54": [0.23, 11.25, 8.09], "O55": [11.28, 2.79, 5.3], "O56": [4.28, 6.41, 11.95], "O57": [7.52, 10.27, 3.43], "O58": [8.32, 4.33, 7.01], "O59": [12.53, 2.31, 11.55], "O60": [3.5, 11.56, 7.55], "O61": [9.63, 4.84, 11.3], "O62": [7.19, 3.47, 9.56], "O63": [2.95, -0.52, 2.54], "O64": [1.14, 6.12, 2.88], "O65": [3.96, 7.18, 9.02], "O66": [10.78, 9.65, -0.25], "O67": [2.02, 8.95, 5.17], "O68": [4.28, 7.68, 6.18], "O69": [7.19, 7.48, 6.46], "O70": [13.45, 15.22, 7.84], "O71": [5.02, 10.54, 0.1], "O72": [5.59, 9.56, 8.72], "O73": [7.17, 4.0, 3.16], "O74": [6.04, 1.07, 4.04], "O75": [7.12, 0.21, 10.41], "O76": [1.1, 5.35, 12.06], "O77": [6.23, 0.59, 1.15], "O78": [6.42, 2.93, 12.24], "O79": [8.36, 1.4, 6.89], "O80": [3.56, -0.21, 10.98], "O81": [13.26, 5.69, 9.17], "O82": [5.41, 0.67, 7.27], "O83": [6.71, 6.58, 9.47], "O84": [0.91, 8.38, 8.09], "O85": [7.15, 6.8, 0.37], "O86": [3.48, 2.48, 2.06], "O87": [8.87, 0.17, 3.79], "O88": [9.37, -0.37, 13.09], "O89": [10.48, 8.27, 6.08], "O90": [10.21, 11.72, 5.76], "O91": [5.59, 4.42, 5.8], "O92": [0.49, -1.07, 11.68], "O93": [3.97, 5.34, 2.86], "O94": [9.97, 1.79, 9.52], "O95": [4.16, 8.37, 3.24], "O96": [7.62, 10.98, 7.07], "O97": [9.24, 3.16, 1.02], "O98": [4.85, 11.05, 4.35], "O99": [1.57, 9.76, 1.13], "O100": [11.35, 9.66, 3.33], "O101": [9.54, 10.58, 9.43], "O102": [10.79, 4.76, 8.42], "O103": [4.55, 4.04, 8.51], "O104": [1.75, 12.09, 4.48], "C105": [8.38, 10.18, 2.44]}}]}